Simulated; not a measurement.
{"formula": "NaCoO2", "space_group": "P6_3/mmc", "property": "refractive index and optical absorption", "method": {"name": "r²SCAN+U by independent particles, moved to HSE06's gap, without excitons, local fields, phonons or spin–orbit coupling", "program": "dft"}, "notes": ["The onsets share the error of HSE06's gap. In our tests on eight compounds of Cr, Fe, Co or Ni without moments, HSE06's gap was always wider than the measured one, by 0.5 to 2.3 eV, about as much as it lay above plain r²SCAN's.", "Coordinates of k are in the reciprocal axes of the conventional cell.", "The remaining notes are on the crystal's structure and ground state.", "A real form can lie above another if it is made at high pressure or temperature. DFT can also misrank two forms, as r²SCAN puts rutile above anatase, and hcp Co above bcc.", "In a compound of low-spin Fe, Co or Ni without moments, the gap in r²SCAN+U can be too wide as well as too narrow."], "caution": "Some of these results are doubtful; see the notes after them.", "structure": {"cell": {"a": 2.874, "c": 10.458}, "sites": [["Na", "2c", "1/3", "2/3", 0.25], ["Co", "2a", 0, 0, 0], ["O", "4f", "1/3", "2/3", 0.5951]], "relaxed_in": "r²SCAN+U (U = 2.3 eV on Co)", "starting_structure": "a calculated one from the Materials Project"}, "values": {"refractive_index_at_long_wavelengths": 2.13, "electronic_permittivity": 4.53, "refractive_index_at_589_nm": 2.21, "refractive_index_at_589_nm_by_polarisation": {"across c": 2.29, "along c": 2.03}, "birefringence_at_long_wavelengths": 0.233, "birefringence_at_589_nm": 0.265, "abbe_number": 19, "onset_of_direct_absorption_at_1_per_μm_eV": 4.16, "onset_above_band_gap_eV": 0.12, "onset_of_direct_absorption_at_10_per_μm_eV": 4.44, "direct_absorption_at_589_nm_per_μm": 0, "efficiency_of_an_ideal_solar_cell_0.5_μm_thick_by_direct_absorption_percent": 0.0}, "ground_state": {"method": "r²SCAN+U", "program": "dft", "energy_above_hull_meV_per_atom": 13, "magnetic_order": "none"}, "notes_on_the_results": {"notes": ["The shift to HSE06's gap, of 1.33 eV, is probably set by d or f levels. It would then be false for the other transitions, and this spectrum far from the real one.", "Every transition is moved up by 1.33 eV, which makes the least direct gap 4.15 eV, as in HSE06. The band gap in HSE06 is 4.04 eV, and without phonons nothing is absorbed between the two.", "The transition across r²SCAN+U's least direct gap, at a point near k = (0.23, 0, 0), is weak: its Kane energy 2|p|²/m is 0.15 eV, as a mean over polarisations (0.00 across c and 0.46 along c). The first transition at that point whose mean Kane energy is 1 eV or more lies 1.37 eV higher.", "Some polarisation reaches 1 per μm at 4.15 eV, and at 4.38 eV all of them do, a spread of 0.24 eV. By axis, it is first reached at 4.38 eV across c and 4.15 eV along c.", "Up to 11 eV, the mean ε₂, smoothed by 0.1 eV, has 5 peaks, of which the lowest in energy and the most prominent are 9.1 at 5.7 eV, 6.9 at 7.6 eV, 3.4 at 8.5 eV and 3.2 at 9.2 eV.", "If this gap lies between the filled and the empty d levels of Co, HSE06 may overstate it, since in pyrite it sets such levels over 1 eV farther apart than GW does (Zhang and Jiang, 2021, Front. Chem. 9, 747972). The onsets would then be too high, and the index too low.", "The remaining notes are on the crystal's structure and ground state.", "The crystal lies 13 meV per atom above another structure of this formula, one from the Materials Project in space group R-3m."], "on_the_method": {"known_error": "In our test on pyrite, in which so large a shift was set by d levels, this method put the edge of absorption over 1 eV too high."}}, "run_times": {"this_property": ["HSE06 single point with band energies (8 atoms, 192 k-points, bands at 6 k-points): 16 s on 16 vCPUs (AMD EPYC).", "r²SCAN+U single point with independent-particle optics, 2 runs (8 atoms, 676 k-points): 12 s (1 k-point for the optics, 22 empty bands) and 3.9 min (30 empty bands, k·p interpolation between the k-points) on 4 vCPUs (AMD EPYC).", "Together these used 21 vCPU-minutes."]}}